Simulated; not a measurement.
{"property": "adsorption energy", "adsorbate": "SiMe3F", "adsorbate_name": "fluorotrimethylsilane", "adsorbate_formula": "C3H9FSi", "surface": "α-quartz SiO₂(0001) with 9.7 geminal silanols per nm²", "series": ["Adsorption of trimethylsilyl compounds, Me3SiX, on α-quartz SiO₂(0001) with 9.7 geminal silanols per nm², changing the group X", "Adsorption of SiMe3F on hydroxylated SiO₂, changing its form and face"], "definition": "The energy of the slab with one adsorbate, less those of the relaxed clean slab and the free adsorbate, so that a negative one means binding. It has no zero-point, thermal or spin–orbit term.", "method": "Plane-wave PAW DFT, with a dipole correction and Gaussian smearing of 0.01 eV, extrapolated to none. r²SCAN+rVV10 relaxed the slabs at a cutoff of 570 eV with the Γ point. rev-vdW-DF2, RPBE-D3, HSE06-D3 and ωB97M-V are self-consistent single points on those structures, at 510 eV (570 for ωB97M-V). D3 is the dftd3 library's, with zero damping for RPBE and Becke–Johnson damping for HSE06. The free adsorbate is in a box, at Γ, relaxed from a conformer that the learned potential OrbMol chose. The DFT code's cutoffs are the middle of a smooth edge, and its single points have its search for lower electronic states. The slab's runs have no spin, and that with the adsorbate was tested for a magnetic state.", "slab": "The slab was cut from the bulk crystal, with five planes of Si. Its lowest layers are held at the bulk's places, and their cut bonds are capped with OH. Its top was annealed with the learned potential PET-MAD-S 1.6, and r²SCAN+rVV10 then chose among several forms. Its cell has 35 Si, 84 O and 28 H, and one adsorbate on one side, which is 0.70 per nm².", "search": "The learned potential PET-MAD with D3 and another learned potential proposed poses from 240 starts and 48 further moves. DFT took a few steps in 10 trials, and went on to relax 4. The search was for the whole molecule, and didn't look for its reactions, whose products may lie much lower. Starts were put in contact, so a barrier may lie between the gas and a structure here.", "known_errors": "Against 14 measured energies of small molecules on hydroxylated silica, r²SCAN+rVV10 failed our check. It missed them by 0.51 eV on average (95% of their mean), mostly binding too strongly, and changes between like cases by 0.30 eV (326%). The other methods' errors in the energies were 83% in rev-vdW-DF2, 78% in RPBE-D3, 101% in HSE06-D3 and 93% in ωB97M-V. All but one of those cases set a powder against the best site of a small patch of glass, which has deep hollows and strained Si. They leave out additions across a Si–O bond, by a rule made after the first results. On quartz, the one crystal, r²SCAN+rVV10's error was 5%. None of those adsorbates had F or Si. In 76 adsorptions of molecules on silicon and, less often, its oxide and nitride, mostly weak ones, the mean differences from our values corrected to CCSD(T) were 8% (0.05 eV) for r²SCAN+rVV10, 10% for rev-vdW-DF2, 12% for ωB97M-V, 15% for RPBE-D3 and 17% for HSE06-D3. In 70 random cases, two searches that were at least as thorough as this one differed by over 0.05 eV in five (by up to 1.2 eV, or about 50%), and in a sixth only one of them found a minimum with the molecule whole. So a lower structure is missed in a few per cent or more. In 25 cases, 1.3 to 2 times the area moved the energy by 0.02 eV on average (1%), and 0.19 at most. In 27 cases on nine crystalline faces, a slab half as thick again moved it by 0.01 eV on average (1%) and 0.08 at most, but on rutile TiO₂(110) the thickness moved it by up to 0.3 eV (12%).", "adsorption_energy_eV": {"r²SCAN+rVV10": -0.49, "rev-vdW-DF2": -0.39, "RPBE-D3": -0.37, "HSE06-D3": -0.45, "ωB97M-V": -0.49}, "agreement": "The 5 functionals agree on the sign. They span 0.12 eV, or 24% of r²SCAN+rVV10's value.", "in_r²SCAN+rVV10": {"geometry": {"about": "A bond here is a distance within 0.4 Å of the sum of two covalent radii, or 0.3 Å with H.", "binding": "No atom of it is within bonding distance of the surface, and it has no ordinary hydrogen bond.", "pair_that_comes_nearest_to_a_bond_ang": {"adsorbate F to surface Si": 3.1}, "height_of_its_lowest_F_over_the_outermost_O_ang": 1.14, "its_most_changed_bonds_free_and_adsorbed_ang": {"Si–F": [[1.61, 1.625]]}, "largest_move_in_the_slab_but_for_H_ang": {"O": 0.09}, "shortest_distance_to_its_periodic_images_ang": 8.62}, "parts_of_the_energy_eV": {"straining_the_slab": 0.04, "straining_the_adsorbate": 0.01, "joining_the_two_in_those_shapes": -0.54}, "rVV10's_term_within_the_whole_eV": -0.26, "bader_charges_e": {"net_on_the_adsorbate's_atoms": 0.0}, "dipole_of_the_free_adsorbate_debye": 1.78, "shift_of_the_vacuum_level_on_adsorption_eV": -0.47, "other_relaxed_structures": [{"binding": "No atom of it is within bonding distance of the surface. It accepts 1 hydrogen bond.", "energy_from_the_same_zero_eV": -0.4}], "structure": {"about": "In Å, from the slab's nearest atom, with z along the outward normal.", "cell_ang": [[12.878, 0.0, 0.0], [-6.439, 11.153, 0.0], [0.0, 0.0, 30.0]], "adsorbate": ["Si -2.18 0.36 2.70", "C -2.93 -1.25 3.23", "H -3.93 -1.36 2.82", "H -3.00 -1.32 4.32", "H -2.33 -2.10 2.89", "C -0.41 0.54 3.22", "H 0.19 -0.30 2.86", "H 0.02 1.46 2.83", "H -0.32 0.57 4.31", "C -3.21 1.82 3.17", "H -2.78 2.75 2.79", "H -3.29 1.91 4.26", "H -4.22 1.73 2.77", "F -2.16 0.32 1.07"], "nearest_atoms_of_the_slab": ["H 0.00 0.00 0.00", "H -2.19 2.74 0.10", "H -1.28 -1.95 0.06", "O -2.77 -0.26 -1.51", "H -4.57 1.54 -0.06", "O 0.45 0.83 -0.25", "O -1.24 2.98 0.07", "O -0.32 -1.82 0.10", "O -4.93 -0.20 0.05", "O -4.18 2.42 -0.23", "Si -4.01 -1.11 -0.96", "O -3.29 -2.37 -0.23", "Si -0.33 2.07 -0.95", "H -3.70 -3.23 -0.05", "H -5.89 -0.38 0.01", "H 2.38 1.19 0.03", "O -1.25 1.71 -2.23", "Si -2.32 0.63 -2.77"]}}, "orbital_levels_from_the_vacuum_eV": {"about": "A thin slab's edges differ from a thick crystal's, and may be those of either face. An empty level within 1.2 eV of the vacuum is left out.", "r²SCAN+rVV10": {"clean_slab_over_the_whole_zone": {"highest_filled": -8.37, "lowest_empty": -1.91}, "free_adsorbate": {"highest_filled": -7.49}, "with_the_adsorbate_on_the_mesh": {"highest_filled": -7.48, "lowest_empty": -1.45, "shares_of_those_on_the_adsorbate": [0.99, 0.02]}}, "HSE06": {"clean_slab_over_the_whole_zone": {"highest_filled": -9.29, "lowest_empty": -1.64}, "free_adsorbate": {"highest_filled": -8.19}, "with_the_adsorbate_on_the_mesh": {"highest_filled": -8.15, "shares_of_those_on_the_adsorbate": [0.99]}}}, "runs_below": "They are those on the slab with its adsorbate, and any that ran out of memory. The references' had like inputs, and are left out with their warnings. The first steps were stopped after six on purpose, which the DFT code can call a failure.", "run_times": ["relaxations with a learned potential, and not DFT (161 atoms): 52 s on one shared H100.", "search for poses with the learned potential PET-MAD-S 1.6.0 and D3 (161 atoms): 1,914 s on 16 vCPUs (AMD EPYC).", "r²SCAN+rVV10 first steps from several poses in the DFT code, 3 runs (161 atoms): 313 to 688 s each on 8 vCPUs (AMD EPYC, Intel Xeon).", "r²SCAN+rVV10 relaxation, 4 runs (161 atoms): 29 to 150 s each on 8 vCPUs (AMD EPYC).", "r²SCAN+rVV10 single point, 2 runs (161 atoms): 141 to 318 s each on 8 vCPUs (AMD EPYC, Intel Xeon).", "rev-vdW-DF2 and RPBE single points (161 atoms): 63 s on 8 vCPUs (AMD EPYC).", "HSE06 single point (161 atoms): 240 s on 8 vCPUs (AMD EPYC).", "run in the DFT code that needed more memory: 440 s on 8 vCPUs (AMD EPYC).", "ωB97M-V single point (161 atoms): 747 s on 16 vCPUs (Intel Xeon)."]}